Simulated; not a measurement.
{"formula": "AgGaAl5", "space_group": "P4/mmm", "property": "electric field gradients and quadrupole couplings", "method": {"name": "r²SCAN", "program": "dft", "known_error": "In our tests on 74 crystals, 83 quadrupole couplings of various elements lay typically 10% from the measured ones, and within 25% four times in five, though small ones can be far off."}, "notes": ["The gradients are for atoms at rest. Vzz is the tensor's principal value of largest size. A coupling is the size of eQVzz/h, for the isotope's tabulated quadrupole moment Q (Stone, IAEA, INDC(NDS)-0833, 2021). A site's number counts its element's sites in the structure's order."], "caution": "Some of these results are doubtful; see the notes after them.", "values": {"sites": {"Ag": {"Vzz_1e21_V_per_m2": -6.16, "asymmetry": 0.0}, "Ga": {"Vzz_1e21_V_per_m2": 0.4, "asymmetry": 0.0, "isotope": "69Ga", "quadrupole_coupling_size_MHz": 1.67, "highest_NQR_line_MHz": 0.836}, "Al1": {"Vzz_1e21_V_per_m2": -0.57, "asymmetry": 0.0, "Vzz_axis": "along c", "isotope": "27Al", "quadrupole_coupling_size_MHz": 2.03, "highest_NQR_line_MHz": 0.61}, "Al2": {"Vzz_1e21_V_per_m2": -0.73, "asymmetry": 0.18, "Vzz_axis": "at right angles to c", "isotope": "27Al", "quadrupole_coupling_size_MHz": 2.6, "highest_NQR_line_MHz": 0.774}}}, "structure": {"cell": {"a": 3.951, "c": 7.846}, "sites": [["Ag", "1a", 0, 0, 0], ["Ga", "1b", 0, 0, 0.5], ["Al", "1d", 0.5, 0.5, 0.5], ["Al", "4i", 0, 0.5, 0.2336]], "relaxed_in": "r²SCAN", "starting_structure": "a calculated one from the Alexandria database"}, "ground_state": {"method": "r²SCAN", "program": "dft", "energy_above_hull_meV_per_atom": 108, "magnetic_order": "none"}, "notes_on_the_results": {"notes": ["By Löwdin's projections, Al1's p orbital along the axis of Vzz holds 0.67 electrons, and the two across it 0.64 each on average; Al2's p orbital along the axis of Vzz holds 0.73 electrons, and the two across it 0.69 each on average. These counts move charge from anions to cations, so they compare only between sites with like neighbours, and to about 0.03 electron. In our tests an imbalance of under 0.2 electron followed the gradient poorly.", "At Ag and Ga, a coarser mesh of k-points may change the gradient by up to a quarter, or by 0.04 × 10²¹ V/m² where it is small."]}, "run_times": {"this_property": ["r²SCAN single point with electric field gradients (7 atoms, 3,150 k-points): 5 s on 16 vCPUs (AMD EPYC).", "r²SCAN single point with electric field gradients (7 atoms, 1,536 k-points): 18 s on 4 vCPUs (Intel Xeon).", "r²SCAN single point (7 atoms, 810 k-points): 13 s on 4 vCPUs (Intel Xeon).", "Together these used 3.4 vCPU-minutes."]}}